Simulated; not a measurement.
{"formula": "LaMgCu", "space_group": "P-62m", "property": "optical response and colour of a metal", "method": {"name": "r²SCAN", "program": "dft", "known_error": "In our tests on 21 metals, its reflectance near 633 nm missed the measured one by 4 percentage points in the median, but by 19 to 28 in copper, TiN and AuAl₂, and in an earlier test by 38 in VN."}, "notes": ["The spectrum is that of independent particles, without local fields or spin–orbit coupling. The free electrons' damping isn't calculated, but taken as 0.1 eV. The transitions between bands are smeared by 0.1 eV, and their lifetimes, which would smooth peaks and dips, are left out.", "A reflectance is a flat surface's at normal incidence, and the colour is that of its mirror reflection in daylight. They and ε are means over polarisations. The film is free-standing and has that mean ε, and the sunlight is AM1.5G. The sphere is far smaller than the wavelength, and a value for a range is a mean over photon energy. The dip is the lowest clear local minimum from 390 to 750 nm, and its place is only rough.", "r²SCAN puts the filled d bands of Cu too high, so any transitions from them begin too low, in a true metal by some tenths of an eV. r²SCAN misplaces the f levels of La, so the transitions from or to them are unreliable.", "The lowest plasmon is taken as the first energy at which ε₁ rises through zero with an ε₂ under 2, or under 5 if that zero is sharp. The strongest peak of energy loss can lie far higher. Over 8 eV ε₁ often grazes zero, so the plasmon can be many eV wide, and another zero could have counted. Its energy hasn't been tested against measurement."], "values": {"unscreened_plasma_energy_of_free_electrons_eV": 3.23, "least_unscreened_plasma_energy_over_polarisations_eV": 2.95, "polarisation_of_plasmon_and_onset": "along c", "lowest_plasmon_eV": 11.07, "interband_onset_eV": null, "reflectance_percent": {"450 nm": 55, "550 nm": 63, "633 nm": 64, "650 nm": 66}, "permittivity_at_633_nm": {"ε1": -9.2, "ε2": 15}, "dip_in_reflectance": {"wavelength_nm": 410, "reflectance_percent": 46}, "interband_ε2": {"0.5 eV": 106, "0.75 eV": 48, "1 eV": 37, "1.25 eV": 29, "1.5 eV": 27, "2 eV": 14, "3 eV": 7.8, "5 eV": 5.3}, "plasmonic_quality_−ε1/ε2_at_633_nm": 0.62, "colour_CIELAB": {"L*": 83, "a*": -2, "b*": 7, "C*": 7}, "sunlight_absorbed_by_an_opaque_piece_percent": 35, "daylight_through_a_10_nm_film_percent": 30, "width_of_hyperbolic_range_eV": 0.0, "absorption_of_a_small_sphere_in_water_um2_per_um3": {"400 to 700 nm": 24, "700 to 1350 nm": 4.7}, "mean_interband_ε2_from_800_to_2500_nm": 44}, "structure": {"cell": {"a": 7.801, "c": 4.079}, "sites": [["La", "3f", 0.4201, 0, 0], ["Mg", "3g", 0.7683, 0, 0.5], ["Cu", "1a", 0, 0, 0], ["Cu", "2d", "1/3", "2/3", 0.5]], "relaxed_in": "r²SCAN", "starting_structure": "a calculated one from the Materials Project"}, "ground_state": {"method": "r²SCAN", "program": "dft", "energy_above_hull_meV_per_atom": 9, "magnetic_order": "none"}, "notes_on_the_results": {"notes": ["The free electrons' plasma energy is 3.23 eV (2.9 across c and 3.7 along c). The plasmon is given for light polarised along c, where the crystal conducts best. With the transitions between bands, the lowest plasmon lies at 11.07 eV, where that polarisation's ε₁ rises through zero and ε₂, with the free electrons' part, is 0.46.", "Up to 8 eV, the mean ε₂ of the transitions between bands has a local peak of 6.3 at 5.2 eV. For light polarised along c, the ε₂ of the transitions between bands is already over 1 at 0.3 eV, the lowest energy that is looked at, so no onset is given. A clear window, in which it stays under 1 just above the plasmon, is looked for only where the plasmon lies under 5 eV.", "Between 0.5 and 5 eV, a small sphere of it in water absorbs with its most prominent peak at 4.84 eV, where its cross-section for each volume is 89 μm² per μm³ and ε is −2.0 + 4.8i for the polarisation that absorbs most. The sphere's plasmon needs ε₁ near −3.5 and a small ε₂."]}, "run_times": {"this_property": ["r²SCAN single point with independent-particle optics (9 atoms, 396 k-points, 160 bands, k·p interpolation between the k-points): 1.9 min on 4 vCPUs (AMD EPYC)."]}}